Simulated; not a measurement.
{"formula": "La4SbAs3", "space_group": "Pmmm", "property": "Mössbauer parameters", "of": {"nucleus": "121Sb"}, "method": {"name": "r²SCAN+rVV10", "program": "dft", "known_error": "In our tests its isomer shifts missed 16 measured ones by 0.5 mm/s on average, and its quadrupole couplings missed 83 measured ones of various elements, three of them Sb's, by 10% in the median."}, "notes": ["The parameters are for atoms at rest. Velocities are for the γ ray of 37.13 keV. The coupling is eQVzz, for the ground level's tabulated quadrupole moment Q of −543 mb (Stone, IAEA, INDC(NDS)-0833, 2021).", "The isomer shift is against InSb, from the density at the nucleus by a straight line that is fitted to the measured shifts of 16 sites. In our tests that line put InSb itself at +0.47 mm/s, and not at zero. How well it ranks similar crystals hasn't been tested.", "Spin–orbit coupling is left out, which can move the gradients at and beside Sb. In our tests it moved some heavy elements' by next to nothing, and Bi's in Bi₂Se₃ by over half."], "caution": "The crystal's structure or ground state is in some doubt; see the notes after the results.", "structure": {"cell": {"a": 4.42, "b": 6.279, "c": 8.875}, "sites": [["La", "1a", 0, 0, 0], ["La", "1c", 0, 0, 0.5], ["La", "2t", 0.5, 0.5, 0.262], ["Sb", "1e", 0, 0.5, 0], ["As", "1g", 0, 0.5, 0.5], ["As", "2s", 0.5, 0, 0.2522]], "relaxed_in": "r²SCAN+rVV10", "starting_structure": "a calculated one from the Alexandria database"}, "values": {"sites": {"Sb": {"isomer_shift_mm_per_s": 0.97, "quadrupole_coupling_mm_per_s": 0.95, "Vzz_1e21_V_per_m2": -2.17, "asymmetry": 0.45, "Vzz_axis": "along b (towards a neighbouring La)"}}}, "ground_state": {"method": "r²SCAN+rVV10", "program": "dft", "energy_above_hull_meV_per_atom": 25, "magnetic_order": "none"}, "notes_on_the_results": {"notes": ["By Löwdin's projections, Sb's valence shell holds 1.52 s and 3.88 p electrons, of which the p orbital along the axis of Vzz holds 1.29 electrons, and the two across it 1.29 each on average. These counts move charge from anions to cations, so they compare only between sites with like neighbours, and to about 0.03 electron. In our tests an imbalance of under 0.2 electron followed the gradient poorly. In a few test crystals an s electron was worth about −19 mm/s of shift, and a p electron +1.", "The remaining notes are on the crystal's structure and ground state.", "The ground state's bands, in r²SCAN+rVV10, touch or overlap only slightly, and that functional can close a real gap."]}, "run_times": {"this_property": ["r²SCAN+rVV10 single point with electric field gradients, 2 runs (8 atoms): 15 s (700 k-points) and 22 s (1,638 k-points) on 16 vCPUs (AMD EPYC).", "r²SCAN+rVV10 single point (8 atoms, 360 k-points): 12 s on 16 vCPUs (Intel Xeon).", "Together these used 13 vCPU-minutes."]}}